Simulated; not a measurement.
{"material": "amorphous SiO₂/largely crystalline HfO₂ with an oxide layer of 75% Sc and 25% Ga", "family": "dipole layers between amorphous silica and largely crystalline hafnia", "design": {"dopant": "Ga", "codopant": "Sc", "share": 75}, "added_cations_1e14_per_cm2": {"Ga": 1.81, "Sc": 5.44}, "method": "Learned potentials made this structure. NEP89 quenched the two films, and PET-MAD relaxed them, and then, with every mass set to 25 u, melted the middle of the stack at 5000 K, held it at 3200 K for 4.5 ps, cooled it to 1400 K in 9 ps and then to 100 K, and relaxed it. r²SCAN at 500 eV (PAW, Γ point, dipole correction) then relaxed it for up to 12 steps, towards 0.12 eV/Å. Atoms tagged 0 stayed where the potentials put them, and those tagged 2 moved as one body. The undoped stacks' and crystalline oxides' values were calculated beforehand in the DFT code, with the same PAW files. A threshold shift is the vacuum step of a blank, which is the same stack with a layer of HfO₂, less this stack's.", "check_against_measurements": "This method missed its check: for six elements, differences between mean shifts were 0.32 V off, where 0.25 was allowed and predicting no change gives 0.44. That supports a large change's direction, and not its size. The other quantities are unchecked. No measured shift was compared for Ga. Measured with Sc alone, in other stacks: −0.05 V for a whole film of its oxide, with fixed charge taken out (Adachi et al., ECS Transactions 11(4), 157, 2007).", "limits": "There is no silicon channel, gate metal or fixed charge, and the layer was put at the interface by hand. The potentials have no explicit long-range electrostatics. PET-MAD's energies favour large dipoles more than r²SCAN's do, so it probably exaggerates differences between layers. The slab's free faces can set its gap. The melt's height is fixed by an assumed volume for each oxide, which the added thickness mostly repeats.", "note": "This is one small glass. Its step scatters from glass to glass by 0.6 to 1.2 V, depending on the layer, so only the mean of many is a prediction. A state's shares are as the DFT code divides it among the atoms, and another division would give other shares.", "zero_of_the_shifts": "The blank only adds HfO₂ to HfO₂, which should shift nothing, yet its vacuum step lies 0.26 ± 0.05 V from that of the stack with no layer, for an unknown cause. So the zero of these shifts is unsure by about that much, and those from the blank were mostly more negative than the measured ones. This layer's mean shift is negative from the blank and positive from the stack with no layer, so the calculation doesn't show which way it moves a threshold.", "threshold_shift_of_all_cells_V": {"mean": -0.206, "standard_error": 0.065, "cells": 125, "mean_from_the_stack_with_no_layer": 0.062}, "r2SCAN": {"vacuum_step_hafnia_less_silica_eV": -0.917, "slab_gap_eV": 4.369, "highest_filled_state_shares": {"Si": 0.0, "O": 0.95, "Hf": 0.05, "Sc": 0.0, "Ga": 0.0}, "lowest_empty_state_shares": {"Si": 0.0, "O": 0.36, "Hf": 0.48, "Sc": 0.16, "Ga": 0.0}, "threshold_shift_V": -0.626, "largest_force_left_eV_per_angstrom": 0.088, "dopants": {"Ga": {"effective_coordination_number": 3.97, "oxygen_bond_angstrom": 1.831, "share_of_its_oxygens_on_Si": 0.43, "share_of_its_oxygens_on_Hf": 0.71}, "Sc": {"effective_coordination_number": 4.99, "oxygen_bond_angstrom": 2.091, "share_of_its_oxygens_on_Si": 0.24, "share_of_its_oxygens_on_Hf": 0.72}}, "Si_O_Si_bridges": 43, "oxygens_on_one_Si": 10, "O_O_bonds": 0}, "structure_from_the_learned_potentials": {"cell_angstrom": [10.5, 10.5, 29.0], "elements": "Si O Si Si Si O O O O Si O O Si O O O O O Si O O Si O O Si Si O Si O Si O O O O Si O O Si O Si O O O Si Si O Si Si Si O Si O O O Si O O O O O O O O Si O O O O O Si O O Hf O Hf O O O O O O Hf O O O Hf Hf O Hf O O Hf Hf Hf O O Hf O Hf O O Hf Hf Hf O Hf O O O Hf O O Hf Hf Hf O O O O O O Hf O O Hf O O O O O O O O O O Hf O O Hf Hf O O O O O Sc O O Ga O Ga Sc O Sc O O Sc Sc O Sc O O O O", "tags": "00001001110001000001110011011001110110111000011011000011100110111100100022121212221221212222211121112112212222112212212112211122222111111211111111111111111111111111", "positions_angstrom": [[8.664, 9.329, 6.396], [10.185, 8.838, 6.335], [7.684, 6.596, 6.249], [7.259, 2.282, 8.675], [6.577, 9.207, 11.179], [2.057, 10.131, 6.317], [5.978, 1.662, 7.882], [2.161, 6.026, 11.386], [4.279, 6.394, 12.725], [2.669, 2.305, 9.3], [9.453, 3.037, 5.402], [3.985, 9.291, 7.792], [4.941, 5.082, 6.422], [9.885, 9.981, 9.917], [10.035, 4.465, 7.652], [1.264, 8.725, 8.381], [8.048, 9.364, 7.916], [1.68, 3.224, 8.449], [7.469, 8.053, 8.716], [3.489, 9.094, 12.889], [3.666, 7.517, 10.025], [1.987, 9.47, 12.619], [6.226, 5.941, 5.906], [8.746, 0.332, 5.786], [5.118, 4.294, 9.343], [3.727, 6.338, 11.167], [8.416, 2.32, 7.56], [8.915, 0.512, 10.712], [4.045, 3.099, 9.563], [5.539, 1.998, 6.336], [4.389, 0.881, 6.065], [10.136, 5.801, 12.339], [0.068, 7.406, 10.295], [8.072, 1.54, 9.826], [3.386, 0.126, 7.107], [1.886, 1.867, 10.654], [0.369, 4.821, 10.061], [2.026, 5.938, 6.27], [7.643, 10.435, 11.58], [4.369, 5.292, 13.947], [6.624, 3.658, 9.313], [6.88, 1.986, 5.413], [7.811, 8.13, 5.648], [4.512, 8.522, 9.094], [0.859, 4.606, 8.566], [9.895, 1.359, 11.736], [1.01, 1.715, 12.006], [1.22, 8.806, 6.76], [0.561, 6.072, 11.072], [4.796, 5.259, 10.597], [9.922, 4.499, 6.023], [8.8, 5.603, 5.627], [1.813, 5.718, 7.871], [5.887, 7.891, 8.575], [10.276, 8.885, 14.528], [0.998, 3.069, 12.898], [6.245, 8.576, 12.609], [4.932, 5.23, 8.026], [3.539, 5.602, 5.804], [1.641, 9.295, 11.027], [1.635, 0.544, 12.922], [0.9, 5.006, 5.506], [5.264, 9.552, 10.254], [0.598, 8.872, 9.872], [7.632, 8.24, 10.313], [10.462, 9.702, 15.92], [4.967, 3.49, 6.112], [1.839, 7.519, 6.017], [1.103, 8.537, 13.657], [8.409, 1.913, 5.989], [7.998, 6.759, 7.864], [3.024, 1.074, 8.35], [6.264, 5.261, 22.072], [7.376, 3.511, 21.781], [5.515, 10.438, 19.25], [10.097, 0.009, 21.584], [0.861, 5.122, 19.989], [7.706, 1.762, 23.595], [4.639, 10.243, 15.337], [4.898, 1.759, 23.547], [10.096, 3.504, 21.58], [3.6, 0.008, 23.17], [0.242, 4.624, 14.855], [2.128, 0.008, 21.778], [7.377, 0.013, 21.782], [0.495, 6.96, 19.23], [1.012, 1.758, 22.061], [9.24, 5.715, 18.766], [1.014, 8.758, 22.063], [2.456, 8.76, 23.593], [2.455, 1.761, 23.586], [8.852, 3.509, 23.168], [1.014, 5.257, 22.062], [6.122, 0.675, 16.164], [6.011, 1.768, 19.933], [6.247, 8.545, 19.927], [6.265, 8.763, 22.07], [6.207, 7.668, 15.135], [7.771, 7.053, 19.37], [8.029, 5.042, 15.848], [4.848, 0.011, 21.587], [1.917, 3.345, 15.032], [10.117, 3.577, 19.422], [8.851, 0.011, 23.17], [7.708, 5.26, 23.598], [2.753, 6.545, 16.88], [10.15, 1.76, 23.54], [4.898, 5.26, 23.546], [2.126, 7.008, 21.78], [6.262, 1.762, 22.071], [5.899, 4.916, 14.357], [9.288, 7.666, 15.034], [3.6, 7.008, 23.172], [3.598, 3.508, 23.17], [0.024, 10.393, 19.42], [10.095, 7.008, 21.58], [4.898, 8.758, 23.543], [4.697, 6.63, 17.714], [2.455, 5.258, 23.592], [9.321, 0.42, 17.937], [6.838, 10.127, 17.774], [8.854, 7.009, 23.171], [7.708, 8.765, 23.597], [0.523, 1.816, 19.909], [6.386, 3.616, 19.145], [3.918, 9.33, 18.738], [4.847, 7.009, 21.587], [10.15, 5.257, 23.536], [4.847, 3.509, 21.588], [2.127, 3.51, 21.775], [10.15, 8.754, 23.539], [5.956, 4.166, 17.348], [6.93, 2.092, 15.015], [1.053, 8.752, 20.015], [2.93, 8.471, 16.125], [6.112, 6.037, 16.374], [10.449, 3.468, 17.401], [7.376, 7.012, 21.787], [3.119, 10.331, 16.963], [9.894, 5.2, 16.568], [1.46, 0.088, 18.034], [9.262, 8.443, 18.994], [8.436, 3.343, 13.233], [2.202, 1.555, 15.945], [6.435, 5.492, 19.918], [8.635, 1.156, 13.925], [10.029, 1.869, 14.953], [4.688, 1.026, 17.638], [7.342, 3.812, 14.62], [2.365, 4.629, 16.426], [10.022, 4.221, 13.185], [0.223, 1.153, 16.621], [2.512, 6.839, 18.878], [7.637, 8.461, 14.044], [3.415, 4.016, 13.876], [4.057, 6.292, 15.213], [4.376, 8.383, 14.462], [8.586, 9.208, 17.046], [7.636, 10.097, 15.303], [4.298, 7.466, 19.48], [8.237, 3.193, 19.111], [7.363, 7.25, 17.491], [0.622, 6.722, 17.178], [9.325, 9.706, 13.473]]}, "structure_after_r2SCAN": {"cell_angstrom": [10.5, 10.5, 29.0], "elements": "Si O Si Si Si O O O O Si O O Si O O O O O Si O O Si O O Si Si O Si O Si O O O O Si O O Si O Si O O O Si Si O Si Si Si O Si O O O Si O O O O O O O O Si O O O O O Si O O Hf O Hf O O O O O O Hf O O O Hf Hf O Hf O O Hf Hf Hf O O Hf O Hf O O Hf Hf Hf O Hf O O O Hf O O Hf Hf Hf O O O O O O Hf O O Hf O O O O O O O O O O Hf O O Hf Hf O O O O O Sc O O Ga O Ga Sc O Sc O O Sc Sc O Sc O O O O", "tags": "00001001110001000001110011011001110110111000011011000011100110111100100022121212221221212222211121112112212222112212212112211122222111111211111111111111111111111111", "positions_angstrom": [[8.664, 9.329, 6.396], [10.185, 8.838, 6.335], [7.684, 6.596, 6.249], [7.259, 2.282, 8.675], [6.595, 9.217, 11.166], [2.057, 10.131, 6.317], [5.978, 1.662, 7.882], [2.177, 6.041, 11.39], [4.334, 6.47, 12.676], [2.686, 2.313, 9.289], [9.453, 3.037, 5.402], [3.985, 9.291, 7.792], [4.941, 5.082, 6.422], [9.908, 10.011, 9.908], [10.035, 4.465, 7.652], [1.264, 8.725, 8.381], [8.048, 9.364, 7.916], [1.68, 3.224, 8.449], [7.469, 8.053, 8.716], [3.573, 9.219, 12.847], [3.661, 7.512, 10.001], [2.06, 9.544, 12.582], [6.226, 5.941, 5.906], [8.746, 0.332, 5.786], [5.128, 4.295, 9.339], [3.739, 6.346, 11.149], [8.416, 2.32, 7.56], [8.945, 0.541, 10.712], [4.066, 3.094, 9.539], [5.539, 1.998, 6.336], [4.389, 0.881, 6.065], [10.154, 5.869, 12.331], [0.095, 7.448, 10.303], [8.076, 1.551, 9.827], [3.386, 0.126, 7.107], [1.921, 1.863, 10.633], [0.377, 4.855, 10.056], [2.026, 5.938, 6.27], [7.681, 10.427, 11.56], [4.493, 5.4, 13.913], [6.635, 3.665, 9.303], [6.88, 1.986, 5.413], [7.811, 8.13, 5.648], [4.512, 8.522, 9.094], [0.859, 4.606, 8.566], [9.933, 1.424, 11.703], [1.049, 1.768, 11.986], [1.22, 8.806, 6.76], [0.58, 6.109, 11.066], [4.8, 5.255, 10.59], [9.922, 4.499, 6.023], [8.8, 5.603, 5.627], [1.813, 5.718, 7.871], [5.887, 7.891, 8.575], [10.384, 8.998, 14.481], [1.093, 3.155, 12.82], [6.275, 8.606, 12.606], [4.932, 5.23, 8.026], [3.539, 5.602, 5.804], [1.694, 9.351, 10.995], [1.664, 0.6, 12.905], [0.9, 5.006, 5.506], [5.275, 9.553, 10.246], [0.624, 8.908, 9.875], [7.636, 8.228, 10.31], [10.589, 9.84, 15.851], [4.967, 3.49, 6.112], [1.839, 7.519, 6.017], [1.188, 8.588, 13.604], [8.409, 1.913, 5.989], [7.998, 6.759, 7.864], [3.024, 1.074, 8.35], [6.468, 5.402, 22.005], [7.58, 3.652, 21.714], [5.686, 10.58, 19.192], [10.301, 0.15, 21.517], [1.06, 5.255, 19.919], [7.91, 1.903, 23.528], [4.789, 10.363, 15.298], [5.101, 1.9, 23.48], [10.3, 3.645, 21.513], [3.804, 0.15, 23.104], [0.379, 4.746, 14.811], [2.332, 0.149, 21.712], [7.581, 0.155, 21.715], [0.677, 7.099, 19.174], [1.216, 1.9, 21.994], [9.426, 5.844, 18.713], [1.218, 8.9, 21.996], [2.66, 8.901, 23.526], [2.659, 1.902, 23.52], [9.056, 3.65, 23.102], [1.218, 5.398, 21.995], [6.261, 0.809, 16.125], [6.228, 1.896, 19.876], [6.426, 8.684, 19.86], [6.469, 8.904, 22.003], [6.343, 7.825, 15.12], [7.955, 7.188, 19.31], [8.187, 5.182, 15.785], [5.052, 0.153, 21.521], [2.05, 3.474, 15.012], [10.315, 3.711, 19.359], [9.055, 0.152, 23.104], [7.912, 5.401, 23.531], [2.911, 6.687, 16.833], [10.354, 1.901, 23.473], [5.102, 5.401, 23.479], [2.33, 7.15, 21.713], [6.466, 1.903, 22.004], [6.039, 5.057, 14.295], [9.377, 7.803, 15.008], [3.804, 7.149, 23.105], [3.802, 3.65, 23.104], [0.197, 10.527, 19.358], [10.299, 7.149, 21.513], [5.102, 8.9, 23.476], [4.861, 6.772, 17.656], [2.659, 5.4, 23.525], [9.489, 0.556, 17.884], [7.006, 10.273, 17.724], [9.058, 7.15, 23.104], [7.912, 8.906, 23.53], [0.72, 1.952, 19.846], [6.571, 3.746, 19.088], [4.09, 9.463, 18.675], [5.051, 7.15, 21.52], [10.354, 5.398, 23.47], [5.051, 3.65, 21.521], [2.331, 3.652, 21.708], [10.354, 8.895, 23.472], [6.13, 4.306, 17.297], [7.086, 2.235, 15.02], [1.234, 8.892, 19.954], [3.073, 8.602, 16.061], [6.276, 6.183, 16.33], [10.632, 3.597, 17.335], [7.58, 7.154, 21.72], [3.286, 10.459, 16.917], [10.047, 5.339, 16.527], [1.616, 0.212, 17.965], [9.432, 8.586, 18.938], [8.545, 3.418, 13.211], [2.362, 1.686, 15.908], [6.636, 5.626, 19.856], [8.761, 1.288, 13.938], [10.208, 2.004, 14.896], [4.844, 1.174, 17.601], [7.468, 3.949, 14.585], [2.515, 4.77, 16.376], [10.131, 4.284, 13.172], [0.387, 1.288, 16.574], [2.683, 6.984, 18.827], [7.745, 8.598, 13.986], [3.558, 4.106, 13.859], [4.201, 6.419, 15.16], [4.505, 8.516, 14.414], [8.733, 9.341, 16.992], [7.771, 10.239, 15.253], [4.471, 7.601, 19.423], [8.426, 3.35, 19.03], [7.543, 7.383, 17.439], [0.788, 6.855, 17.118], [9.437, 9.823, 13.426]]}, "run_times": ["melt and quench of 2 cells with the learned potential PET-MAD, 64 runs (164 atoms): 4,152 to 5,146 s each on 4 vCPUs (AMD EPYC).", "r²SCAN relaxation, 127 runs (164 atoms): 97 to 1,127 s each on 16 vCPUs (AMD EPYC, Intel Xeon).", "HSE06 single point, 4 runs (164 atoms): 407 to 981 s each on 16 vCPUs (AMD EPYC, Intel Xeon)."]}